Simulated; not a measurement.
{"formula": "Ca5Pt2", "space_group": "C2/c", "property": "barrier to an atom's migration", "of": {"atom": "Ca", "mechanism": "vacancy", "path": "the easiest"}, "method": {"name": "r²SCAN in a supercell, on paths from nudged elastic bands in the learned potential PET-MAD", "program": "The DFT code, with UPET 0.3.1 and ASE 3.30 for the paths", "known_error": "For vacancies in eight pure metals in our tests, plain r²SCAN missed measured barriers by 0.12 eV on average."}, "notes": ["The barrier is the least energy, above the lowest form of one isolated vacancy, at which the hops that were found join into an endless path. The energy to make the vacancy, its binding to other defects, and zero-point motion are left out.", "The supercell has 56 atoms and repeats every 10.1 Å, with the crystal's lattice held. The vacancy is neutral, since the crystal is a metal.", "The potential's own figures, the neighbours at the saddle and the size corrections come from structures that the learned potential PET-MAD relaxed and DFT didn't. The potential was trained on r²SCAN.", "Each energy has its own size correction, for the strain between the defect and its periodic copies, which the potential finds in a cell of 280 atoms.", "The limiting hop is that of DFT's path, and needn't be the one that sets the potential's own barrier.", "An element's sites are numbered in the order in which the structure lists them.", "The search follows a limited number of forms and hops, and can miss a lower path.", "Fixed settings of the search for hops, unless a run says otherwise: BFGS relaxes the defect's forms to 0.015 eV/Å or for 150 steps, whichever comes first. Each hop is first relaxed halfway along, in up to 5 of the roomiest ways past the atoms in between. Only hops that may bear on a barrier, and a few more, get a band, by one of those ways. Another way gets one only if its middle lies below that band's top, so a lower way can be missed. A band starts with 5 to 9 images between its ends, and has springs of 1 eV/Å² and the improved tangent. FIRE moves it to 0.3 eV/Å or for 25 steps, and then, with its top image climbing and looser limits for the others, to 0.04 eV/Å or for 80 steps. A band that passes a resting place is split there. A top image that hasn't settled is then moved on its own, by BFGS. A hop is given up if its ends relax to other places, if over 0.12 eV/Å is left on its top image, or if an atom jumps over 2.2 Å between images. In a larger cell BFGS relaxes each form and saddle to 0.01 eV/Å or for 110 steps, with a saddle kept from moving along its unstable mode, or along its band if none is found. It counts as lost there if its fastest atom's distance to one of its 4 nearest neighbours changes by over 0.3 Å. Any band still running 120 minutes into the search is stopped, and so is any relaxation at 180 minutes.", "Fixed settings of the denser bands in PET-MAD: up to 12 hops that still have no saddle, and may decide the easiest path or the barrier that was asked for, get such bands from two starts, and keep the lower. Those have 7 to 35 images between their ends, whatever number the run has set, and springs of 5 eV/Å². FIRE moves them whole for up to 250 steps, and only then do their top images climb, by BFGS. They are given up 220 minutes into the search, and in this potential the search's other two limits on time are 180 minutes longer than usual.", "Fixed settings of DFT's correction of a hop: it takes up to 10 quasi-Newton steps, which start from the potential's force constants and move no atom over 0.2 Å. They end once the next is predicted to change the energy by under 0.02 eV, or 0.06 after the last that is allowed, and that change is added. A saddle whose first forces reach 0.15 eV/Å (rms) is also tested by a step off it, if any step is left.", "The values leave out spin–orbit coupling."], "structure": {"cell": {"a": 16.141, "b": 6.672, "c": 7.614, "beta": 97.49}, "sites": [["Ca", "4e", 0, 0.0713, 0.25], ["Ca", "8f", 0.0891, 0.3935, 0.9173], ["Ca", "8f", 0.2169, 0.078, 0.3223], ["Pt", "8f", 0.111, 0.2142, 0.5838]], "relaxed_in": "r²SCAN", "starting_structure": "a calculated one from the Materials Project"}, "values": {"barrier_eV": 0.5, "path_crosses_the_crystal": "along [101]", "hops_calculated_in_DFT": [{"between": "Ca3 and Ca1", "length_Å": 3.47, "saddle_above_the_lowest_form_eV": 0.34}, {"between": "Ca2 and Ca2", "length_Å": 3.59, "direction": "along [102]", "saddle_above_the_lowest_form_eV": 0.47}, {"between": "Ca3 and Ca2", "length_Å": 3.69, "saddle_above_the_lowest_form_eV": 0.5}, {"between": "Ca3 and Ca3", "length_Å": 3.6, "saddle_above_the_lowest_form_eV": 0.54}], "energy_above_the_lowest_form_eV": {"Ca3": 0.0, "Ca2": 0.06}, "neighbours_of_the_moving_atom": {"at_the_limiting_saddle": "1 Pt at 2.81 Å, 1 more Pt at 3.41 Å and 4 Ca at 3.45 to 3.81 Å", "nearest_other_atom_there": "Pt at 3.81 Å", "nearest_Pt_there_had_they_not_moved": "2.47 Å", "nearest_Pt_when_it_is_on_its_lattice_site": "2 at 2.87 to 2.91 Å"}, "size_correction_in_the_barrier_eV": 0.05, "by_the_learned_potential_alone": {"barrier_eV": 0.52, "energies_along_the_limiting_hop_without_size_correction_eV": [0.0, 0.07, 0.25, 0.4, 0.48, 0.45, 0.3, 0.13, 0.04], "limiting_hop_bows_by_Å": 0.2}}, "ground_state": {"method": "r²SCAN", "program": "dft", "energy_above_hull_meV_per_atom": 0, "magnetic_order": "none"}, "notes_on_the_results": {"notes": ["As the potential relaxes it, without DFT, the vacancy is lowest at Ca3. It is 0.06 eV higher at Ca2 and 0.30 eV higher at Ca1.", "For the lowest vacancy, the limiting saddle, the other form and the other saddles, DFT's energy is that of a structure which the potential relaxed and DFT didn't, since DFT's forces on it were already small. Only hops between Ca's own sites were tried, though in an alloy a path through another element's may be lower.", "On the potential's vacancy and saddle, r²SCAN found forces of 0.03 eV/Å (rms), for which the change from relaxing, under 0.02 eV, was only estimated.", "Of 18 candidate hops, the potential has a finished band for 10. With no correction for the cell's size, it has the limiting hop's top at 0.48 eV. The lowest hops that this calculation left to the potential are one from Ca2 to Ca1, of 3.58 Å, with its top at 0.49 eV; one from Ca2 to Ca2, of 3.58 Å, at 0.57 eV; one from Ca3 to Ca3, of 3.71 Å, at 0.64 eV. Those with no finished band include one from Ca3 to Ca3, of 3.95 Å in the bc plane, whose roughly relaxed middle lies at 1.03 eV.", "By the potential alone, on structures that it relaxed and with its size corrections, joining hops into one network in the (1 0 −1) plane takes 0.07 eV more than its own easiest path.", "Joining hops into one network in all three directions takes 0.60 eV, by a calculation that rests partly on structures which only the potential relaxed.", "In the supercell the potential has 0.52 eV for the saddle that limits its own easiest path, and on the same structures, with no atom moved, a second potential, PET-OMat, has 0.56 eV."]}, "run_times": {"this_property": ["The learned potential PET-MAD, relaxations and nudged elastic bands for a vacancy's hops, then single points of the smaller cell in PET-OMat (55 atoms, at least 10 paths, minima and saddles relaxed again with 279 atoms): 3.9 min on 16 vCPUs (AMD EPYC).", "The learned potential PET-MAD, finite-difference Hessian to precondition DFT's steps, 6 runs (55 atoms): 42 to 52 s each on 4 vCPUs (AMD EPYC), summing to 4.7 min.", "r²SCAN single point, 6 runs (55 atoms, 36 k-points): 84 s to 2.1 min each on 16 vCPUs (AMD EPYC), summing to 11 min.", "Together these used 4.4 vCPU-hours."]}}